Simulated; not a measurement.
{"formula": "MgCdSi2P4", "space_group": "I-4", "property": "point defect", "of": {"defect": "Li on Mg's site"}, "method": {"name": "r²SCAN supercell at one k-point, searched from several starting structures in PBEsol, corrected for its size, and set against HSE06's band edges", "program": "VASP 6.6.1, with our DFT code for the band edges and the permittivity, and pydefect 0.10.1 for the correction", "known_error": "Twenty-four acceptors' levels were 0.26 eV from measured ones on average, and mostly too deep, and localised holes were up to 0.8 eV too deep; formation energies were 0.5 eV off for Schottky and Frenkel pairs, nearly all in halides, and a like calculation of neutral oxygen vacancies was 0.8 eV off."}, "notes": ["Charges from +3 to −1 were calculated, in a supercell of 48 atoms whose images lie 10.4 Å apart. There, at one mean-value k-point, away from Γ, VASP relaxed 13 defect structures with PBEsol, and then, with r²SCAN, the best at each charge that the defect held. A relaxation stops, often at its first step in the second functional, once it is predicted to gain under 4 meV more in the first or 8 meV in the second, and that gain is counted. One that runs out of steps may have up to 50 meV left. The size correction (after Kumagai and Oba) uses a static permittivity of 10.9 to 11.1 by axis.", "The remaining notes are on the crystal's structure and ground state.", "The gap in r²SCAN is typically 20 to 30% too narrow, by our tests."], "caution": "Some of these results are doubtful; see the notes after them.", "values": {"host_band_gap_eV": 2.11, "stable_charges": [0, -1], "further_charges_may_be_stable": true, "transition_levels": [{"charges": "0/-1", "above_valence_band_eV": 0.2, "below_conduction_band_eV": 1.91}], "formation_energy_with_fermi_level_at_valence_band_top_eV": {"+2": 1.93, "+1": 1.6, "0": 1.33, "-1": 1.54}, "formation_energy_with_fermi_level_in_mid_gap_eV": 0.48, "growth_for_these_energies": {"favours_the_defect": "most", "chemical_potentials_from_elements_at_0_K_eV": {"Li": -1.27, "Mg": -1.53}, "in_equilibrium_with": ["solid CdSiP₂ from the Materials Project", "solid SiP from the Materials Project", "solid Li₂SiP₂ from OQMD", "solid Li₃Si₃P₇ from OQMD"]}, "unpaired_electrons": {"0": 1, "-1": 0}}, "structure": {"cell": {"a": 5.702, "c": 10.355}, "sites": [["Mg", "2a", 0, 0, 0], ["Cd", "2c", 0, 0.5, 0.25], ["Si", "2b", 0, 0, 0.5], ["Si", "2d", 0, 0.5, 0.75], ["P", "8g", 0.2056, 0.253, 0.6231]], "relaxed_in": "r²SCAN", "starting_structure": "a calculated one from the Open Quantum Materials Database"}, "ground_state": {"method": "r²SCAN", "program": "our DFT code", "energy_above_hull_meV_per_atom": 0, "magnetic_order": "none"}, "notes_on_the_results": {"notes": ["Aligned by the mean electrostatic potential, HSE06's valence-band top lies 0.30 eV below r²SCAN's, and its conduction-band bottom 0.08 eV above r²SCAN's, whose gap is 1.73 eV with the supercell's settings. Unless it is said below, a deep level stays put while those edges move, so its depth changes by that edge's shift.", "At the level (0/−1) the hole is localised on a single P (one with 1 Cd, 1 Li and 2 Si neighbours), though it is at the point of spreading. Its energy is taken from the orbital that it empties, in the distorted cell with that orbital filled, since r²SCAN would spread it out, and moves with the valence-band top from r²SCAN to HSE06. In our tests holes that spread this far over their neighbours came out 0.2 to 0.3 eV too deep in a cell of the usual size. So this acceptor may really be shallow. It isn't known whether the defect can turn positive, since no starting structure put a second hole into the first one's distortion.", "At a charge of −1, it has 4 P at 2.46 Å, where Mg had 4 P at 2.54 Å. At a charge of 0 the defect has the localised hole. 42% of its orbital is on one P, with 15% in all on two more P nearby. The first P's 2 bonds to Si, of 2.24 Å, lengthen by 0.09 Å, its bond to Li, of 2.45 Å, lengthens by 0.19 Å, and its bond to Cd, of 2.57 Å, lengthens by 0.23 Å.", "At a charge of +1 it or the atoms near it can rearrange, but the best such structure that was found misses being stable by 0.26 eV where it comes nearest: it has 4 P at 2.33 to 2.50 Å, where Mg had 4 P at 2.54 Å, and lies 0.5 Å off the site, and one P atom has moved 1.2 Å off its site.", "The following capture's numbers are only for information, and aren't settled, since the carrier is loosely trapped, and in GaN such a one's emission came out 0.8 eV too low. At a charge of 0 the defect can capture an electron from the conduction-band bottom, which frees 1.91 eV. The atoms then move, by 3.0 amu^½ Å in mass-weighted distance, and give 0.50 eV to phonons, so the emission peaks at 1.41 eV. Of that relaxation, 0.07 eV is the correction for the cell's size, mostly for the ions' polarisation beyond it. The motion and its forces are only those within the cell. By the forces that set off that motion, the phonons' mean energy is 39 meV, and so the Huang–Rhys factor is 13. That makes the band 0.33 eV wide at half its height in the cold, and 0.41 eV at 300 K. The two states' parabolas cross 1.00 eV up, which is the classical barrier to capture without light. Any error in HSE06's gap passes into these energies.", "With the Fermi level less than 0.57 eV below the conduction-band bottom its energy is below zero, so it would form until it had pushed the Fermi level back.", "At a charge of +2, where it isn't stable, the last carriers may be the band's own, which only so small a cell holds near the defect. Only the nearest neighbours are listed, so longer bonds may be left out."]}, "run_times": {"this_property": ["Our DFT code, r²SCAN single point (8 atoms, 4×4×4 k-mesh): 4 s on 4 vCPUs (AMD EPYC 9R05).", "Our DFT code, HSE06 single point with band energies (8 atoms, 4×4×4 k-mesh, bands at 2 k-points): 31 s on 16 vCPUs (AMD EPYC).", "Our DFT code, r²SCAN single point with band energies (8 atoms, 5×5×5 k-mesh, bands at 4 k-points): 8 s on 4 vCPUs (Intel Xeon 6975P-C).", "Our DFT code, r²SCAN DFPT Γ-point phonons, permittivity and Born charges with their ground state (8 atoms, 5×5×5 k-mesh, further k-points of its own for the field's response): 2.2 min on 4 vCPUs (Intel Xeon Platinum 8488C).", "pydefect, finite-size charge corrections, 16 runs: 2 to 3 s each on 4 vCPUs, summing to 35 s.", "Its runs, timed or not, include those on the perfect crystal, and any on an element, but not those behind its hull of competing phases."]}}